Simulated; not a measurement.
{"property": "adsorption energy", "adsorbate": "ZrCp(NMe2)3", "adsorbate_name": "(cyclopentadienyl)tris(dimethylamido)zirconium", "adsorbate_formula": "C11H23N3Zr", "surface": "W(110), with half a layer of O in threefold hollows (2×1)", "series": ["Adsorption of compounds of Zr on W(110), with half a layer of O in threefold hollows (2×1), changing the ligands", "Adsorption of ZrCp(NMe2)3 on metals with adsorbed O, changing the metal, with its usual cover of O"], "definition": "The energy of the slab with one adsorbate, less those of the relaxed clean slab and the free adsorbate, so that a negative one means binding. It has no zero-point, thermal or spin–orbit term.", "method": "Plane-wave PAW DFT, with a dipole correction and Gaussian smearing of 0.2 eV, extrapolated to none. r²SCAN+rVV10 relaxed the slabs at a cutoff of 570 eV with a Γ-centred 3×3 mesh. rev-vdW-DF2 and vdW-DF2 each relaxed the lowest structure and its references again, with no search of its own (so a looser form may be lower in it) and with the slab scaled to its own lattice, at 510 eV (570 for vdW-DF2). The free adsorbate is in a box, at Γ with 0.01 eV of smearing, relaxed from a conformer that the learned potential OrbMol chose. The DFT code's cutoffs are the middle of a smooth edge, and its single points have its search for lower electronic states. The slab's runs have no spin.", "slab": "The slab was cut from the bulk crystal, with 4 atomic layers. The lowest 2 are held at the bulk's places. Its cell has 64 W and 8 O, and one adsorbate on one side, which is 0.88 per nm².", "search": "The learned potential PET-MAD with D3 and another learned potential proposed poses from 240 starts and 48 further moves. DFT took a few steps in 17 trials, and went on to relax 5. The search was for the whole molecule, and didn't look for its reactions, whose products may lie much lower. A further search with PET-MAD, from 80 more starts, let the molecule's ligands slip on its metal, and DFT's trials include its best whole poses. Starts were put in contact, so a barrier may lie between the gas and a structure here.", "known_errors": "This sort of face wasn't checked against measurements. On others r²SCAN+rVV10 mostly bound small adsorbates too strongly, with mean errors of 23% for atoms, radicals and CO on bare metals, 31% for other molecules there and 41% on bare conducting compounds. Against the RPA on its own structures, on Cu, Ru, Mo and TiN, r²SCAN+rVV10 bound molecules more strongly by 0.42 eV on average (44%, in 38 cases), and atoms and radicals by 0.45 eV (12%, in 17). rev-vdW-DF2 did so by 21% and 13%. In 70 random cases, two searches that were at least as thorough as this one differed by over 0.05 eV in five (by up to 1.2 eV, or about 50%), and in a sixth only one of them found a minimum with the molecule whole. So a lower structure is missed in a few per cent or more. In 25 cases, 1.3 to 2 times the area moved the energy by 0.02 eV on average (1%), and 0.19 at most. On ten metallic faces two more held layers moved CO's and O's energies by 0.06 eV on average (2%), and by 0.13 at most.", "adsorption_energy_eV": {"r²SCAN+rVV10": -1.96, "rev-vdW-DF2": -1.46, "vdW-DF2": -0.45}, "agreement": "The 3 functionals agree on the sign. They span 1.51 eV, or 77% of r²SCAN+rVV10's value.", "lower_product_from_another_start": {"about": "So in r²SCAN+rVV10 the whole adsorbate is at best metastable. The barrier to this wasn't calculated and may be high, and other products may lie lower.", "binding": "It is split into C9H17N2Zr (bonded to the surface's O) and C2H6N (bonded to the surface's W). Within the adsorbate 1 Zr–N and 1 C–H bonds opened and 1 N–H bond formed.", "energy_from_the_same_zero_eV": {"r²SCAN+rVV10": -2.99, "rev-vdW-DF2": -2.55, "vdW-DF2": -1.57}}, "log10_of_the_desorption_rate_per_s": {"about": "Only an estimate, which takes the binding energy for the barrier. Its prefactor of 1e16 per second is assumed, and could be off by two or three powers of ten. Each 0.1 eV of error in the energy is about another, and r²SCAN+rVV10 mostly binds too strongly, so the true rate is probably higher, and may lie outside the range. A reaction may come first.", "150 °C": {"r²SCAN+rVV10": -7, "range_over_the_functionals": [-7, 11]}, "300 °C": {"r²SCAN+rVV10": -1, "range_over_the_functionals": [-1, 12]}}, "in_r²SCAN+rVV10": {"geometry": {"about": "A bond here is a distance within 0.4 Å of the sum of two covalent radii, or 0.3 Å with H.", "binding": "Its Zr is bonded to 2 O of the surface; 3 of its N are each bonded to 1 W of the surface.", "bonds_to_the_surface": {"adsorbate Zr (which had bonds to 5 C and 3 N) to surface O (which had bonds to 3 W)": {"ang": [2.19, 2.24], "bond_index_ICOBI": [0.43, 0.41]}, "adsorbate N (which had bonds to 2 C and 1 Zr) to surface W (which had 1 O among its neighbours)": {"ang": [2.38, 2.38], "bond_index_ICOBI": [0.4, 0.38]}, "adsorbate N (which had bonds to 2 C and 1 Zr) to surface W (which had 2 O among its neighbours)": {"ang": [2.44], "bond_index_ICOBI": [0.34]}}, "height_of_its_lowest_N_over_the_outermost_O_ang": 1.28, "its_most_changed_bonds_free_and_adsorbed_ang": {"Zr–N": [[2.061, 2.376], [2.061, 2.342], [2.073, 2.285]], "Zr–C": [[2.536, 2.635], [2.561, 2.634], [2.588, 2.654], [2.567, 2.597]], "C–N": [[1.446, 1.478], [1.442, 1.468], [1.444, 1.47], [1.445, 1.465]]}, "largest_move_in_the_slab_but_for_H_ang": {"W": 0.31}, "shortest_distance_to_its_periodic_images_ang": 2.68}, "parts_of_the_energy_eV": {"straining_the_slab": 1.17, "straining_the_adsorbate": 3.22, "between_its_periodic_images_without_the_slab": -0.04, "joining_the_two_in_those_shapes": -6.31}, "rVV10's_term_within_the_whole_eV": -1.59, "bader_charges_e": {"net_on_the_adsorbate's_atoms": 0.23, "at_its_closest_bonds_before_and_after": {"adsorbate Zr (which had bonds to 5 C and 3 N)": [2.31, 2.33], "surface O (which had bonds to 3 W)": [-1.14, -1.25], "surface W (which had 1 O among its neighbours)": [0.38, 0.59], "adsorbate N (which had bonds to 2 C and 1 Zr)": [-1.24, -1.19]}}, "dipole_of_the_free_adsorbate_debye": 0.41, "work_function_clean_and_covered_eV": [5.13, 3.54], "d_band_centre_of_the_clean_site_from_the_fermi_level_eV": {"W": -0.18}, "other_relaxed_structures": [{"binding": "1 of its H is bonded to 1 W of the surface.", "closest_bonds": ["adsorbate H (which had bonds to 1 C) to surface W (which had 1 O among its neighbours), 2.19 Å"], "energy_from_the_same_zero_eV": -1.36}], "structure": {"about": "In Å, from the slab's nearest atom, with z along the outward normal.", "cell_ang": [[10.951, 0.0, 0.0], [-3.65, 10.325, 0.0], [0.0, 0.0, 32.0]], "adsorbate": ["Zr 0.89 -4.16 1.80", "C 2.15 -3.61 4.07", "C 1.62 -4.90 4.20", "C 0.21 -4.78 4.23", "C -0.11 -3.42 4.13", "C 1.08 -2.69 3.98", "H 3.19 -3.36 4.08", "H 2.20 -5.80 4.31", "H -0.50 -5.59 4.37", "H -1.10 -3.00 4.18", "H 1.17 -1.61 3.87", "C 3.47 -2.07 1.76", "N 3.09 -3.41 1.33", "C 4.13 -4.35 1.80", "H 3.58 -1.98 2.85", "H 4.44 -1.77 1.35", "H 2.72 -1.33 1.46", "H 4.24 -4.34 2.89", "H 5.12 -4.10 1.40", "H 3.90 -5.37 1.50", "C -2.34 -3.90 1.97", "N -1.16 -3.26 1.37", "C -1.28 -1.84 1.73", "H -2.29 -3.87 3.06", "H -3.26 -3.38 1.68", "H -2.43 -4.93 1.67", "H -2.04 -1.33 1.11", "H -1.65 -1.73 2.76", "H -0.34 -1.30 1.64", "C -1.08 -6.97 2.03", "N 0.14 -6.36 1.51", "C 1.19 -7.19 2.13", "H -1.98 -6.56 1.60", "H -1.14 -6.89 3.12", "H -1.09 -8.05 1.78", "H 2.20 -6.82 1.95", "H 1.02 -7.24 3.21", "H 1.15 -8.22 1.75"], "nearest_atoms_of_the_slab": ["O 0.00 0.00 0.00", "O -3.79 -5.27 0.00", "O 1.87 -5.21 0.15", "O -2.87 -7.85 0.01", "O 0.94 -2.60 0.20", "O 2.73 -7.81 -0.01", "O -4.61 -2.63 0.02", "W 0.24 -6.10 -0.86", "O 5.44 -0.05 0.03", "W -0.64 -3.52 -0.95", "W -1.51 -0.87 -1.18", "W 2.37 -3.50 -0.99", "W 4.91 -3.45 -1.21", "W 3.98 -0.85 -1.19", "W -2.36 -6.17 -1.13", "W -3.24 -3.59 -1.15", "W 3.16 -6.14 -1.15", "W 1.35 -0.99 -1.13", "W 1.23 -8.63 -1.17", "W -1.40 -8.73 -1.12", "W -4.12 -0.98 -1.13", "W 5.76 -6.06 -1.21"]}}, "as_the_other_functionals_relaxed_it": {"rev-vdW-DF2": {"lattice_longer_by_percent": 0.3, "bond_from_its_Zr_to_O_ang": 2.2}, "vdW-DF2": {"lattice_longer_by_percent": 2.7, "bond_from_its_Zr_to_O_ang": 2.29}}, "orbital_levels_from_the_vacuum_eV": {"about": "An empty level within 1.2 eV of the vacuum is left out.", "r²SCAN+rVV10": {"free_adsorbate": {"highest_filled": -4.51}}}, "runs_below": "They are those on the slab with its adsorbate, and any that ran out of memory. The references' had like inputs, and are left out with their warnings. The first steps were stopped after six on purpose, which the DFT code can call a failure.", "run_times": ["run in the DFT code that needed more memory, 14 runs: 65 to 364 s each on 8 vCPUs (AMD EPYC, Intel Xeon).", "relaxations with a learned potential, and not DFT (110 atoms): 49 s on one shared H100.", "search for poses with the learned potential PET-MAD-S 1.6.0 and D3, 2 runs (110 atoms): 1,282 to 1,711 s each on 16 vCPUs (AMD EPYC, Intel Xeon).", "r²SCAN+rVV10 first steps from several poses in the DFT code, 5 runs (110 atoms): 684 to 3,799 s each on 16 vCPUs (AMD EPYC, Intel Xeon).", "r²SCAN+rVV10 relaxation, 5 runs (110 atoms): 841 to 2,837 s each on 16 vCPUs (AMD EPYC, Intel Xeon).", "r²SCAN+rVV10 single point, 3 runs (110 atoms): 283 to 1,294 s each on 16 vCPUs (AMD EPYC, Intel Xeon).", "rev-vdW-DF2 relaxation, 2 runs (110 atoms): 1,266 to 1,277 s each on 8 vCPUs (Intel Xeon).", "rev-vdW-DF2 single point, 2 runs (110 atoms): 103 to 107 s each on 16 vCPUs (AMD EPYC, Intel Xeon).", "vdW-DF2 relaxation, 2 runs (110 atoms): 816 to 1,015 s each on 16 vCPUs (Intel Xeon).", "vdW-DF2 single point, 2 runs (110 atoms): 107 to 272 s each on 16 vCPUs (AMD EPYC, Intel Xeon)."]}